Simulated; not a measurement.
{"formula": "Cr3B4", "space_group": "Immm", "property": "relaxed structure and ground state", "method": {"name": "vdW-DF3-opt2", "program": "VASP 6.6.1", "in_general": "The crystal is relaxed with density functional theory in VASP, a plane-wave PAW code, using vdW-DF3-opt2, a nonlocal van der Waals functional, with spin. DFT starts from a learned potential's guess (PET-MAD or PET-OMat) where that lies near the starting structure, and from the starting structure too where the guess goes far. A few collinear magnetic orders are tried wherever a moment survives, and the relaxation keeps the starting symmetry unless such an order lowers it. All this is at 0 K, for perfectly ordered crystals, without zero-point energy, spin–orbit coupling or a Hubbard U. VASP gives the energies, forces and stresses, and our own optimiser moves the atoms and the cell, with the stress corrected for the finite cutoff."}, "structure": {"cell": {"a": 2.929, "b": 2.906, "c": 12.972}, "sites": [["Cr", "2a", 0, 0, 0], ["Cr", "4j", 0.5, 0, 0.1862], ["B", "4i", 0, 0, 0.4336], ["B", "4j", 0.5, 0, 0.3599]], "relaxed_in": "vdW-DF3-opt2", "starting_structure": "a measured one from the Crystallography Open Database", "before_relaxation": {"space_group": "Immm", "cell": {"a": 2.952, "b": 2.986, "c": 13.02}, "sites": [["Cr", "2a", 0, 0, 0], ["Cr", "4j", 0.5, 0, 0.1861], ["B", "4i", 0, 0, 0.4351], ["B", "4j", 0.5, 0, 0.3607]]}}, "values": {"volume_Å3_per_atom": 7.88, "density_g_per_cm3": 5.99, "formation_energy_eV_per_atom": -0.464, "band_gap_eV": 0.0, "magnetic_order": "none"}, "measured": ["Measured at an unlisted temperature: a = 2.952 Å, b = 2.986 Å and c = 13.020 Å (Acta Chemica Scandinavica, 1961; COD 1511725). The relaxed volume is 3.8% smaller. In the measured cell, the relaxed fractional coordinates put every atom within 0.02 Å of its measured place."], "notes_on_the_results": {"notes": ["Relaxed Cr₃B₄: space group Immm, 7 atoms in the primitive cell, 7.88 Å³ per atom, 5.99 g/cm³", "Neighbours: Cr1 has 12 B (8 at 2.24 and 4 at 2.33 Å) and 8 Cr (4 at 2.82, 2 at 2.91 and 2 at 2.93 Å). Cr2 has 7 B (2 at 2.13, 4 at 2.15 and 1 at 2.25 Å) and 10 Cr at 2.64 to 2.93 Å. B1 has 3 B (1 at 1.72 and 2 at 1.75 Å) and 6 Cr (2 at 2.13 and 4 at 2.24 Å). B2 has 2 B at 1.75 Å (114° apart) and 7 Cr (4 at 2.15, 1 at 2.25 and 2 at 2.33 Å).", "Formation energy: −0.464 eV per atom, from antiferromagnetic bcc Cr (space group Im-3m) and α-rhombohedral B (space group R-3m).", "Magnetism: no moments. No lower state came from starting with parallel or opposed spins.", "Band gap (vdW-DF3-opt2): none, so it is a metal. The density of states at the Fermi level, averaged over about 0.1 eV, is 0.66 per eV per atom."]}, "run_times": {"this_calculation": ["VASP, vdW-DF3-opt2 single point, 23 runs: from 25 s (7 atoms, 480 k-points, light settings) to 7.3 min (14 atoms, 240 k-points, spin-polarised, light settings) on 16 vCPUs, summing to 47 min.", "The learned potential PET-OMat, finite-difference Hessian to precondition DFT's relaxation, 4 runs: from 10 s to 12 s (both of those: 7 atoms) on 4 vCPUs (AMD EPYC), summing to 43 s.", "VASP, vdW-DF3-opt2 relaxation, 4 runs: from 2.6 min (7 atoms, 384 k-points, 4 steps) to 26 min (14 atoms, 192 k-points, spin-polarised, 7 steps) on 16 vCPUs, summing to 59 min.", "VASP, vdW-DF3-opt2 single point with band energies (7 atoms, 800 k-points, bands at 327 k-points): 64 s on 16 vCPUs (AMD EPYC).", "Together these used 28 vCPU-hours."]}}